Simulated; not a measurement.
{"formula": "AgGaTe2", "space_group": "I-42d", "property": "relaxed structure and ground state", "method": {"name": "r²SCAN0", "program": "dft", "in_general": "The crystal is relaxed with density functional theory in a plane-wave PAW code, using r²SCAN0, a hybrid of r²SCAN with a quarter of exact exchange, with spin. DFT starts from a learned potential's guess (PET-MAD or PET-OMat) where that lies near the starting structure, and from the starting structure too where the guess goes far. A few collinear magnetic orders are tried wherever a moment survives, and the relaxation keeps the starting symmetry unless such an order lowers it. All this is at 0 K, for perfectly ordered crystals, without zero-point energy, spin–orbit coupling, a Hubbard U or long-range dispersion forces. Here r²SCAN relaxes each crystal first and searches its magnetic orders. r²SCAN0 then relaxes it again on a coarser k-mesh, and its energy is corrected to the usual mesh by the change that r²SCAN shows between the two. In HSE06, where we tested it, that leaves an error of about 2 meV per atom in an insulator, and up to 20 in a metal. Where both functionals give a crystal no moments and a gap of over 0.15 eV, and r²SCAN shows that the coarser mesh displaces its structure, that is corrected in the same way.", "caveats": ["r²SCAN0 is meant for wide gaps. In our tests, those that it put under 5 eV were 0.8 eV too wide on average.", "Spin–orbit coupling, which is left out, may narrow this gap. In our tests on 257 tellurides, pooled over methods from PBE and r²SCAN to hybrids and G₀W₀, it took 0.2 eV off the gap in the median, and up to 0.6."]}, "values": {"volume_Å3_per_atom": 30.39, "density_g_per_cm3": 5.91, "formation_energy_eV_per_atom": -0.449, "band_gap_eV": 2.14, "least_direct_gap_eV": 2.14, "magnetic_order": "none"}, "structure": {"cell": {"a": 6.355, "c": 12.037}, "sites": [["Ag", "4a", 0, 0, 0], ["Ga", "4b", 0, 0, 0.5], ["Te", "8d", 0.2727, 0.25, 0.125]], "relaxed_in": "r²SCAN0", "starting_structure": "a measured one from the Crystallography Open Database", "before_relaxation": {"space_group": "I-42d", "cell": {"a": 6.288, "c": 11.94}, "sites": [["Ag", "4a", 0, 0, 0], ["Ga", "4b", 0, 0, 0.5], ["Te", "8d", 0.26, 0.25, 0.125]]}}, "measured": ["Measured at an unlisted temperature: a = 6.288 Å and c = 11.940 Å (Hahn et al., Zeitschrift für anorganische und allgemeine Chemie, 1953; COD 1509354). The relaxed volume is 3.0% larger. In the measured cell, the relaxed fractional coordinates put every atom within 0.08 Å of its measured place."], "notes_on_the_results": {"notes": ["Relaxed AgGaTe₂: space group I-42d, 8 atoms in the primitive cell, 30.39 Å³ per atom, 5.91 g/cm³", "Neighbours: Ag has 4 Te at 2.79 Å [AgTe₄ tetrahedron, angles 107 to 115°]. Ga has 4 Te at 2.62 Å [GaTe₄ tetrahedron]. Te has 2 Ga at 2.62 Å and 2 Ag at 2.79 Å.", "Formation energy: −0.449 eV per atom, from fcc Ag (space group Fm-3m), α-Ga (space group Cmce) and trigonal Te (space group P3_121).", "Magnetism: no moments. No lower state with moments came from a search in r²SCAN, or from a start with high spins in r²SCAN0.", "r²SCAN had relaxed the crystal to 30.70 Å³ per atom.", "Band gap (r²SCAN0): 2.14 eV, direct, at Γ. Spin–orbit coupling, which is left out, may narrow this gap. In our tests on 257 tellurides, pooled over methods from PBE and r²SCAN to hybrids and G₀W₀, it took 0.2 eV off the gap in the median, and up to 0.6. On this structure r²SCAN's gap is 0.84 eV, and direct. r²SCAN0 is meant for wide gaps. In our tests, those that it put under 5 eV were 0.8 eV too wide on average."]}, "run_times": {"this_calculation": ["r²SCAN single point, 5 runs (8 atoms): from 4 s (32 k-points) to 37 s (36 k-points, spin-polarised) on 4 vCPUs, summing to 86 s.", "r²SCAN relaxation (8 atoms, 75 k-points, 4 steps): 29 s on 4 vCPUs (Intel Xeon 6975P-C).", "r²SCAN0 single point, 5 runs (8 atoms): from 25 s (32 k-points) to 65 s (32 k-points, spin-polarised) on 16 vCPUs, summing to 3.8 min.", "PBEsol+U single point (8 atoms, 16 k-points, spin-polarised): 6 s on 4 vCPUs (Intel Xeon 6975P-C).", "r²SCAN0 relaxation (8 atoms, 32 k-points, 4 steps): 83 s on 16 vCPUs (AMD EPYC).", "r²SCAN single point with band energies, 2 runs (8 atoms, 5×5×5 k-mesh): 8 s (bands at 3 k-points) and 22 s (bands at 61 k-points) on 4 vCPUs (AMD EPYC).", "r²SCAN0 single point with band energies (8 atoms, 75 k-points, bands at 1 k-point): 89 s on 16 vCPUs (Intel Xeon).", "Together these used 1.9 vCPU-hours."]}}